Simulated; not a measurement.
{"material": "amorphous SiO₂/largely crystalline HfO₂ with an oxide layer of 50% B and 50% In", "family": "dipole layers between amorphous silica and largely crystalline hafnia", "design": {"dopant": "B", "codopant": "In", "share": 50}, "added_cations_1e14_per_cm2": {"B": 3.63, "In": 3.63}, "method": "Learned potentials made this structure. NEP89 quenched the two films, and PET-MAD relaxed them, and then, with every mass set to 25 u, melted the middle of the stack at 5000 K, held it at 3200 K for 4.5 ps, cooled it to 1400 K in 9 ps and then to 100 K, and relaxed it. r²SCAN at 500 eV (PAW, Γ point, dipole correction) then relaxed it for up to 12 steps, towards 0.12 eV/Å. Atoms tagged 0 stayed where the potentials put them, and those tagged 2 moved as one body. The undoped stacks' and crystalline oxides' values were calculated beforehand in the DFT code, with the same PAW files. A threshold shift is the vacuum step of a blank, which is the same stack with a layer of HfO₂, less this stack's.", "check_against_measurements": "This method missed its check: for six elements, differences between mean shifts were 0.32 V off, where 0.25 was allowed and predicting no change gives 0.44. That supports a large change's direction, and not its size. The other quantities are unchecked. No measured shift was compared for B. No measured shift was compared for In.", "limits": "There is no silicon channel, gate metal or fixed charge, and the layer was put at the interface by hand. The potentials have no explicit long-range electrostatics. PET-MAD's energies favour large dipoles more than r²SCAN's do, so it probably exaggerates differences between layers. The slab's free faces can set its gap. The melt's height is fixed by an assumed volume for each oxide, which the added thickness mostly repeats.", "note": "This is one small glass. Its step scatters from glass to glass by 0.6 to 1.2 V, depending on the layer, so only the mean of many is a prediction. A state's shares are as the DFT code divides it among the atoms, and another division would give other shares.", "zero_of_the_shifts": "The blank only adds HfO₂ to HfO₂, which should shift nothing, yet its vacuum step lies 0.26 ± 0.05 V from that of the stack with no layer, for an unknown cause. So the zero of these shifts is unsure by about that much, and those from the blank were mostly more negative than the measured ones. This layer's mean shift is negative from the blank and positive from the stack with no layer, so the calculation doesn't show which way it moves a threshold.", "threshold_shift_of_all_cells_V": {"mean": -0.071, "standard_error": 0.074, "cells": 126, "mean_from_the_stack_with_no_layer": 0.189}, "r2SCAN": {"vacuum_step_hafnia_less_silica_eV": -2.421, "slab_gap_eV": 3.639, "highest_filled_state_shares": {"O": 0.96, "Si": 0.01, "Hf": 0.01, "B": 0.02, "In": 0.0}, "lowest_empty_state_shares": {"O": 0.54, "Si": 0.03, "Hf": 0.13, "B": 0.01, "In": 0.3}, "threshold_shift_V": 0.741, "largest_force_left_eV_per_angstrom": 0.076, "dopants": {"B": {"effective_coordination_number": 2.99, "oxygen_bond_angstrom": 1.371, "share_of_its_oxygens_on_Si": 0.5, "share_of_its_oxygens_on_Hf": 0.5}, "In": {"effective_coordination_number": 4.68, "oxygen_bond_angstrom": 2.127, "share_of_its_oxygens_on_Si": 0.4, "share_of_its_oxygens_on_Hf": 0.8}}, "Si_O_Si_bridges": 40, "oxygens_on_one_Si": 16, "O_O_bonds": 0}, "structure_from_the_learned_potentials": {"cell_angstrom": [10.5, 10.5, 29.0], "elements": "O O Si O O Si O Si Si O O O Si O O O O O O O O O O Si O O O O O Si Si O Si Si O O O O Si O O O O Si Si O Si Si Si O O Si Si O Si O O O Si O O O Si O Si O O Si O O O Si O O Hf O O O Hf O Hf O O O O O O Hf O O Hf O O O O O Hf O Hf O Hf O Hf O Hf Hf O Hf Hf Hf O Hf O O Hf O O Hf O Hf O Hf O O O O O O O O Hf Hf O Hf O O O O Hf O Hf O O O O O B B B O In O O O O O O In O B In In O O", "tags": "10111001000001111011110001100110010111100010001010000010110100100001101012122121121112211211112112221122221222212121212211221221111211122221121211111111111111111111", "positions_angstrom": [[6.325, 6.826, 10.731], [4.267, 9.809, 8.812], [1.604, 0.448, 11.635], [0.028, 2.712, 13.559], [0.038, 0.533, 12.032], [1.011, 0.326, 6.765], [6.202, 9.382, 6.892], [4.797, 1.983, 14.46], [4.406, 6.244, 7.233], [1.91, 1.123, 5.663], [3.037, 5.492, 7.624], [6.726, 3.792, 5.204], [10.164, 8.204, 6.652], [1.125, 6.497, 10.078], [7.599, 8.932, 11.621], [2.618, 0.072, 12.845], [8.868, 2.697, 11.599], [7.624, 4.59, 7.622], [2.725, 7.874, 9.144], [5.736, 0.692, 14.299], [1.917, 1.84, 10.924], [1.962, 9.814, 10.545], [8.337, 10.475, 7.882], [10.288, 6.881, 9.193], [7.386, 8.302, 8.931], [1.825, 3.949, 9.367], [3.6, 1.263, 15.357], [5.408, 3.419, 7.486], [9.9, 5.67, 8.188], [1.41, 9.383, 16.232], [5.126, 3.231, 11.714], [10.489, 1.35, 7.47], [3.357, 1.663, 6.19], [2.342, 3.38, 10.798], [8.288, 2.269, 6.55], [1.808, 4.116, 12.169], [3.509, 6.202, 10.622], [3.965, 3.283, 10.598], [7.604, 7.805, 10.463], [9.252, 4.658, 5.7], [2.946, 2.609, 7.471], [0.332, 9.541, 6.039], [4.658, 7.18, 12.695], [2.288, 4.052, 7.799], [7.985, 3.82, 6.232], [8.599, 2.178, 9.186], [7.715, 2.705, 10.48], [4.647, 9.438, 7.271], [2.686, 9.478, 9.16], [0.233, 6.815, 6.017], [1.908, 10.267, 7.989], [6.268, 4.406, 8.475], [8.918, 1.454, 7.788], [4.84, 5.424, 5.868], [1.025, 4.012, 13.635], [10.433, 8.205, 8.266], [2.884, 9.395, 16.999], [6.869, 3.997, 9.899], [7.622, 9.087, 7.545], [9.08, 7.069, 10.302], [4.16, 0.255, 6.418], [5.475, 5.844, 8.442], [9.589, 1.7, 12.704], [4.175, 7.852, 7.024], [10.364, 5.351, 6.655], [8.543, 8.26, 6.492], [1.026, 4.237, 6.798], [4.967, 6.262, 11.419], [4.436, 2.662, 13.074], [4.233, 2.712, 5.274], [6.363, 2.179, 11.331], [5.255, 3.833, 5.889], [6.008, 0.832, 20.01], [6.732, 0.728, 23.736], [6.782, 2.606, 19.551], [6.735, 4.227, 23.746], [1.48, 0.725, 23.736], [5.923, 6.142, 17.89], [2.776, 9.468, 23.367], [0.394, 8.086, 16.453], [1.623, 5.99, 19.662], [9.502, 2.475, 21.977], [5.46, 9.048, 17.723], [3.922, 9.227, 14.334], [1.584, 9.425, 14.614], [9.173, 7.727, 23.788], [6.78, 5.974, 21.784], [7.269, 5.23, 16.631], [2.913, 4.191, 19.953], [6.776, 9.477, 21.779], [9.734, 3.986, 18.41], [0.393, 0.827, 20.107], [5.782, 1.151, 16.998], [2.819, 7.724, 19.388], [6.781, 2.484, 21.782], [8.507, 0.952, 13.598], [6.718, 6.062, 19.757], [1.528, 5.971, 21.784], [2.778, 2.471, 23.37], [6.732, 7.728, 23.737], [4.293, 7.416, 17.933], [8.065, 4.692, 19.147], [8.028, 9.474, 23.362], [4.248, 9.47, 21.977], [0.114, 0.725, 22.262], [8.029, 2.473, 23.366], [6.405, 8.867, 14.949], [8.029, 5.974, 23.369], [2.777, 5.969, 23.372], [0.114, 7.724, 22.263], [3.922, 7.721, 23.794], [4.894, 10.058, 15.995], [3.926, 4.22, 23.796], [0.689, 2.488, 18.03], [5.362, 7.722, 22.266], [0.319, 7.568, 20.136], [4.251, 5.972, 21.983], [9.986, 0.654, 18.276], [1.48, 7.721, 23.739], [0.117, 4.225, 22.267], [3.149, 5.529, 18.128], [1.984, 9.496, 19.779], [9.173, 0.722, 23.787], [9.5, 9.475, 21.971], [0.374, 4.209, 20.129], [3.921, 0.716, 23.79], [1.531, 2.481, 21.783], [9.129, 4.296, 16.509], [8.674, 2.151, 18.863], [2.982, 0.675, 19.66], [5.287, 7.28, 14.522], [5.368, 4.224, 22.27], [3.21, 3.04, 17.971], [1.95, 2.344, 19.729], [5.701, 4.215, 20.173], [4.253, 2.474, 21.983], [1.527, 9.472, 21.78], [9.176, 4.222, 23.79], [5.362, 0.722, 22.264], [8.574, 6.811, 16.887], [9.604, 7.873, 18.357], [1.484, 4.224, 23.745], [8.047, 7.573, 19.581], [9.501, 5.974, 21.98], [0.274, 5.858, 18.099], [0.55, 9.41, 18.466], [2.454, 6.839, 9.982], [3.244, 4.256, 18.589], [5.904, 2.455, 16.691], [0.705, 0.418, 16.517], [1.987, 2.217, 16.265], [6.465, 3.347, 17.583], [0.26, 5.415, 13.975], [5.526, 3.034, 15.49], [5.428, 7.668, 20.093], [6.564, 5.821, 14.96], [1.964, 3.71, 14.934], [6.706, 9.402, 19.438], [8.541, 9.767, 18.3], [2.727, 9.718, 13.915], [10.332, 6.114, 15.8], [7.151, 10.01, 13.284], [4.075, 7.127, 16.03], [5.42, 4.796, 11.995]]}, "structure_after_r2SCAN": {"cell_angstrom": [10.5, 10.5, 29.0], "elements": "O O Si O O Si O Si Si O O O Si O O O O O O O O O O Si O O O O O Si Si O Si Si O O O O Si O O O O Si Si O Si Si Si O O Si Si O Si O O O Si O O O Si O Si O O Si O O O Si O O Hf O O O Hf O Hf O O O O O O Hf O O Hf O O O O O Hf O Hf O Hf O Hf O Hf Hf O Hf Hf Hf O Hf O O Hf O O Hf O Hf O Hf O O O O O O O O Hf Hf O Hf O O O O Hf O Hf O O O O O B B B O In O O O O O O In O B In In O O", "tags": "10111001000001111011110001100110010111100010001010000010110100100001101012122121121112211211112112221122221222212121212211221221111211122221121211111111111111111111", "positions_angstrom": [[6.355, 6.832, 10.736], [4.267, 9.809, 8.812], [1.697, 0.466, 11.592], [0.202, 2.788, 13.494], [0.145, 0.58, 12.034], [1.011, 0.326, 6.765], [6.202, 9.382, 6.892], [4.945, 2.018, 14.331], [4.406, 6.244, 7.233], [1.91, 1.123, 5.663], [3.037, 5.492, 7.624], [6.726, 3.792, 5.204], [10.164, 8.204, 6.652], [1.132, 6.493, 10.064], [7.644, 8.945, 11.6], [2.787, 0.157, 12.756], [8.954, 2.746, 11.587], [7.624, 4.59, 7.622], [2.725, 7.867, 9.118], [5.929, 0.768, 14.19], [1.985, 1.836, 10.836], [1.978, 9.785, 10.541], [8.337, 10.475, 7.882], [10.288, 6.881, 9.193], [7.386, 8.302, 8.931], [1.836, 3.964, 9.356], [3.772, 1.289, 15.236], [5.408, 3.419, 7.486], [9.9, 5.67, 8.188], [1.651, 9.394, 16.059], [5.19, 3.219, 11.612], [10.489, 1.35, 7.47], [3.357, 1.663, 6.19], [2.452, 3.358, 10.713], [8.288, 2.269, 6.55], [2.01, 4.121, 12.084], [3.528, 6.174, 10.553], [4.066, 3.225, 10.456], [7.629, 7.806, 10.45], [9.252, 4.658, 5.7], [2.946, 2.609, 7.471], [0.332, 9.541, 6.039], [4.637, 7.145, 12.641], [2.288, 4.052, 7.799], [7.985, 3.82, 6.232], [8.599, 2.178, 9.186], [7.781, 2.736, 10.478], [4.647, 9.438, 7.271], [2.69, 9.466, 9.145], [0.233, 6.815, 6.017], [1.908, 10.267, 7.989], [6.268, 4.406, 8.475], [8.918, 1.454, 7.788], [4.84, 5.424, 5.868], [1.2, 4.09, 13.512], [10.433, 8.205, 8.266], [3.109, 9.463, 16.849], [6.896, 4.006, 9.899], [7.622, 9.087, 7.545], [9.092, 7.06, 10.306], [4.16, 0.255, 6.418], [5.475, 5.844, 8.442], [9.727, 1.78, 12.683], [4.175, 7.852, 7.024], [10.364, 5.351, 6.655], [8.543, 8.26, 6.492], [1.026, 4.237, 6.798], [4.971, 6.253, 11.358], [4.482, 2.653, 12.961], [4.233, 2.712, 5.274], [6.453, 2.167, 11.317], [5.255, 3.833, 5.889], [6.314, 0.823, 19.832], [7.087, 0.72, 23.524], [7.069, 2.588, 19.311], [7.09, 4.22, 23.534], [1.836, 0.718, 23.525], [6.235, 6.14, 17.686], [3.132, 9.46, 23.156], [0.659, 8.089, 16.301], [1.938, 5.983, 19.45], [9.858, 2.468, 21.765], [5.693, 9.082, 17.586], [4.175, 9.301, 14.179], [1.836, 9.352, 14.45], [9.529, 7.72, 23.577], [7.136, 5.966, 21.572], [7.548, 5.264, 16.381], [3.241, 4.194, 19.767], [7.132, 9.47, 21.567], [10.027, 3.988, 18.192], [0.718, 0.832, 19.901], [5.974, 1.235, 16.875], [3.128, 7.727, 19.213], [7.136, 2.476, 21.57], [8.684, 1.035, 13.632], [7.043, 6.04, 19.546], [1.884, 5.964, 21.572], [3.134, 2.464, 23.158], [7.088, 7.721, 23.526], [4.605, 7.391, 17.781], [8.383, 4.677, 18.968], [8.384, 9.466, 23.151], [4.604, 9.462, 21.765], [0.47, 0.718, 22.051], [8.385, 2.466, 23.155], [6.61, 8.926, 14.87], [8.384, 5.967, 23.158], [3.133, 5.962, 23.16], [0.469, 7.717, 22.052], [4.278, 7.714, 23.582], [5.095, 10.112, 15.89], [4.282, 4.212, 23.584], [0.957, 2.473, 17.83], [5.718, 7.714, 22.055], [0.634, 7.548, 19.93], [4.607, 5.964, 21.772], [10.253, 0.647, 18.076], [1.836, 7.714, 23.528], [0.473, 4.217, 22.055], [3.455, 5.527, 17.933], [2.299, 9.517, 19.543], [9.529, 0.714, 23.576], [9.856, 9.468, 21.759], [0.701, 4.201, 19.909], [4.277, 0.709, 23.578], [1.887, 2.474, 21.571], [9.416, 4.31, 16.305], [8.961, 2.15, 18.668], [3.298, 0.694, 19.454], [5.482, 7.349, 14.363], [5.723, 4.216, 22.059], [3.464, 3.049, 17.765], [2.255, 2.353, 19.513], [6.014, 4.2, 19.962], [4.609, 2.467, 21.771], [1.882, 9.465, 21.568], [9.532, 4.215, 23.578], [5.718, 0.714, 22.052], [8.853, 6.819, 16.698], [9.903, 7.87, 18.17], [1.84, 4.217, 23.533], [8.36, 7.556, 19.391], [9.857, 5.967, 21.768], [0.585, 5.851, 17.889], [0.819, 9.421, 18.29], [2.459, 6.824, 9.946], [3.548, 4.25, 18.398], [6.113, 2.526, 16.512], [0.913, 0.412, 16.303], [2.163, 2.26, 16.058], [6.776, 3.398, 17.35], [0.45, 5.51, 13.763], [5.665, 3.1, 15.335], [5.753, 7.649, 19.898], [6.808, 5.906, 14.749], [2.109, 3.855, 14.851], [7.008, 9.395, 19.243], [8.817, 9.762, 18.117], [2.958, 9.746, 13.768], [10.628, 6.128, 15.63], [7.355, 10.089, 13.231], [4.316, 7.178, 15.886], [5.426, 4.784, 11.92]]}, "run_times": ["melt and quench of 2 cells with the learned potential PET-MAD, 64 runs (164 atoms): 2,041 to 6,182 s each on 4 vCPUs (AMD EPYC, Intel Xeon).", "r²SCAN relaxation, 128 runs (164 atoms): 115 to 1,090 s each on 16 vCPUs (AMD EPYC, Intel Xeon).", "HSE06 single point, 4 runs (164 atoms): 442 to 849 s each on 16 vCPUs (AMD EPYC, Intel Xeon)."]}